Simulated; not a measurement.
{"formula": "KPd2Se3", "space_group": "R-3m", "property": "orbital make-up of the electronic states", "method": {"name": "r²SCAN+rVV10, with Löwdin's projections of the states", "program": "our DFT code", "known_error": "In our tests on 61 crystals, our DFT code and VASP agreed within 0.05 eV on a centre and 1 point on a share nine times in ten, but another choice of orbitals often changes a share by 10 to 60% of itself, and typically moves a centre by 0.1 eV, or by 0.3 for an early metal's d and 0.7 for a metal's p."}, "notes": ["Our DFT code projects the states on free atoms' orbitals, made orthogonal by Löwdin's method, and our own script averages over energy, so counts and shares are approximate.", "A shell's centre is the mean energy of the middle 80% of its filled states, over all its element's atoms, and its marks are the means around their 10% and 90% points. Its count includes its share of the bonds, so a formally empty shell has one too.", "Energies are from the valence-band top, and states are counted down to −12 eV, or −17 for K 3p and Se 4p. A shell may have gaps between its marks, so its centre is a mean and needn't be a level. Weight in a distant band can pull a mark far out, and the centre too.", "The shares of the highest filled and the lowest empty state are means over any states that are degenerate with them. Those within 0.3 eV can differ, since a flatter band nearby can outweigh that state.", "The rest of the states lies in shells that aren't named, such as most elements' outer s, or in no orbital, as between the atoms. Most metals' empty p shells aren't projected on, so their neighbours' counts and shares take in part of that weight.", "These states are calculated without spin–orbit coupling, which would split Se 4p."], "caution": "The crystal's structure or ground state is in some doubt; see the notes after the results.", "values": {"filled_shells": {"K 3p": {"electrons_per_atom": 6.0, "centre_eV": -13.8, "lower_mark_eV": -13.9, "upper_mark_eV": -13.6}, "Pd 4d": {"electrons_per_atom": 8.9, "centre_eV": -2.62, "lower_mark_eV": -4.6, "upper_mark_eV": -0.9}, "Se 4p": {"electrons_per_atom": 4.5, "centre_eV": -2.59, "lower_mark_eV": -4.8, "upper_mark_eV": -0.3}}, "shares_within_0.3_eV_of_the_valence_band_top_percent": {"Se 4p": 76, "Pd 4d": 21, "the rest": 3}, "shares_within_0.3_eV_of_the_conduction_band_bottom_percent": {"Se 4p": 61, "Pd 4d": 31, "the rest": 7}, "shares_of_the_highest_filled_state_percent": {"Se 4p": 76, "Pd 4d": 22, "the rest": 2}, "shares_of_the_lowest_empty_state_percent": {"Se 4p": 57, "Pd 4d": 34, "the rest": 8}}, "structure": {"cell": {"a": 7.286, "c": 19.276}, "sites": [["K", "6c", 0, 0, 0.2005], ["Pd", "3a", 0, 0, 0], ["Pd", "9e", 0.5, 0, 0], ["Se", "18h", 0.1629, 0.8371, 0.5991]], "relaxed_in": "r²SCAN+rVV10", "starting_structure": "a calculated one, made by putting other elements into a structure from the Materials Project or the Crystallography Open Database and relaxing it with the learned potential PET-OMat"}, "ground_state": {"method": "r²SCAN+rVV10", "program": "our DFT code", "energy_above_hull_meV_per_atom": 0, "magnetic_order": "none"}, "notes_on_the_results": {"notes": ["The highest energy at which K 3p holds most of the states is −13.55 eV, with no empty range between that and the next filled states.", "The remaining notes are on the crystal's structure and ground state.", "At its size, the gap in r²SCAN+rVV10 is typically 20 to 40% too narrow, by our tests, and can be under half the real one."]}, "run_times": {"this_property": ["Our DFT code, r²SCAN+rVV10 single point with density of states (12 atoms, 5×5×5 k-mesh, 10×10×10 k-mesh for the density of states): 62 s on 16 vCPUs (Intel Xeon)."]}}